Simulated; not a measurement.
{"formula": "Ce2CdN2Se2", "space_group": "P4_2/nmc", "property": "Bader charges", "method": {"name": "r²SCAN, with Bader's analysis of the density", "program": "our DFT code", "known_error": "In our tests on over 100 crystals, our DFT code's and VASP's mean charges of an element differed by 0.01 e in the median, and by about 0.3 e at most, in perchlorates, where our DFT code's match a calculation with all the electrons."}, "notes": ["A Bader charge is not an oxidation state: in a salt it's usually smaller, and in an alloy it also counts how the atoms share the space.", "Our own script averages the atoms' charges, and gives any maximum of the density on a bond between two like atoms of a non-metal or metalloid to those atoms."], "structure": {"origin_choice": 2, "cell": {"a": 3.954, "c": 18.704}, "sites": [["Ce", "4d", 0.25, 0.25, 0.0606], ["Cd", "2a", 0.75, 0.25, 0.75], ["N", "4c", 0.75, 0.25, 0.5009], ["Se", "4d", 0.25, 0.25, 0.3453]], "relaxed_in": "r²SCAN", "starting_structure": "a calculated one, made by putting other elements into a structure from the Materials Project or the Crystallography Open Database and relaxing it with the learned potential PET-OMat"}, "values": {"mean_charges_e": {"Ce": 2.02, "Cd": 0.77, "N": -1.4, "Se": -1.01}, "mean_basin_volumes_Å3": {"Ce": 18.0, "Cd": 21.3, "N": 12.6, "Se": 31.9}}, "ground_state": {"method": "r²SCAN", "program": "our DFT code", "energy_above_hull_meV_per_atom": 18, "magnetic_order": "none"}, "notes_on_the_results": {"notes": ["The remaining notes are on the crystal's structure and ground state.", "At its size, the gap in r²SCAN is typically 20 to 40% too narrow, by our tests, and can be under half the real one."]}, "run_times": {"this_property": ["Our DFT code, r²SCAN single point with Bader charges (14 atoms, 128 k-points): 66 s on 4 vCPUs (Intel Xeon)."]}}